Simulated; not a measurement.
{"series": "Capture at the levels of Cu_Ti in rutile TiO₂", "what_changes": "the charge", "about": "These values are gathered from the members' own records, and the series may have further members that aren't given here. A pair of members is compared in the methods that have both. The methods disagree on it if two put it in opposite orders, each by more than any stated margin, and it's otherwise too close to tell if one is within that margin. Signs are counted likewise. A percentage is null where the mean size is within the margin. Agreement between methods doesn't show that they're right.", "quantities": [{"quantity": "the level above the valence band, in eV", "methods_and_checks": ["DFT, in supercells of 120 to 224 sites, with the screened hybrid HSE06, r²SCAN with 1/ε∞ of exact exchange (DD-r²SCAN), the middle-range hybrid HISS and plain r²SCAN. Each has its own band edges and its own curves, along the line between the two charges' minima. A small v is a vacancy. HSE06's levels passed their lab check, missing 55 measured ones, mostly in Si, Ge and GaN, by 0.13 eV on average (10% of the gap), while HISS's and r²SCAN's failed it. HSE06's differences within a host missed by 0.14 eV, nearly their own mean size, its only three in oxides were about 0.4 eV too shallow, and no gate oxide or silicon nitride was checked."], "members": [{"member": "(+2/+1)", "note": "Its own record has further notes. The search for starts, in HSE06 or r²SCAN, met a state well under its own lowest Cu_Ti(+2), at this charge or another, in which the host had rearranged further or another defect had formed. That state wasn't taken as a start. The search for starts, in HSE06 or r²SCAN, met a state well under its own lowest Cu_Ti(+1), at this charge or another, in which the host had rearranged further or another defect had formed. That state wasn't taken as a start.", "HSE06": 0.36, "DD-r²SCAN": 0.44, "HISS": 0.87}, {"member": "(+1/0)", "note": "Its own record has further notes. The search for starts, in HSE06 or r²SCAN, met a state well under its own lowest Cu_Ti(+1), at this charge or another, in which the host had rearranged further or another defect had formed. That state wasn't taken as a start. The search for starts, in HSE06 or r²SCAN, met a state well under its own lowest Cu_Ti(0), at this charge or another, in which the host had rearranged further or another defect had formed. That state wasn't taken as a start.", "HSE06": 0.4, "DD-r²SCAN": 0.48, "HISS": 0.93}, {"member": "(0/-1)", "note": "Its own record has further notes. The search for starts, in HSE06 or r²SCAN, met a state well under its own lowest Cu_Ti(0), at this charge or another, in which the host had rearranged further or another defect had formed. That state wasn't taken as a start.", "HSE06": 0.41, "DD-r²SCAN": 0.48, "HISS": 0.93}, {"member": "(-1/-2)", "note": "Its own record has further notes.", "HSE06": 0.89, "DD-r²SCAN": 1.14, "r²SCAN": 0.67}, {"member": "(-2/-3)", "note": "Its own record has further notes.", "HSE06": 2.88, "DD-r²SCAN": 2.91, "HISS": 3.6, "r²SCAN": 1.74}]}, {"quantity": "the mean of the two charges' relaxation energies, in eV", "methods_and_checks": ["DFT, in supercells of 120 to 224 sites, with the screened hybrid HSE06, r²SCAN with 1/ε∞ of exact exchange (DD-r²SCAN), the middle-range hybrid HISS and plain r²SCAN. Each has its own band edges and its own curves, along the line between the two charges' minima. A small v is a vacancy. These missed their lab check: 20 in HSE06, mostly in GaN, were too large by 0.17 eV on average (53% of their mean), as an offset and not a factor, though changes within a host were good to 28%."], "members": [{"member": "(+2/+1)", "note": "Its own record has further notes. HSE06's, DD-r²SCAN's and HISS's rest on an extended curve.", "HSE06": 1.12, "HISS": 1.31}, {"member": "(+1/0)", "note": "Its own record has further notes. HSE06's, DD-r²SCAN's and HISS's rest on an extended curve.", "HSE06": 1.16, "DD-r²SCAN": 1.15}, {"member": "(0/-1)", "note": "Its own record has further notes. HSE06's, DD-r²SCAN's and HISS's rest on an extended curve.", "HSE06": 1.16, "DD-r²SCAN": 1.16}, {"member": "(-1/-2)", "note": "Its own record has further notes.", "HSE06": 0.84, "DD-r²SCAN": 0.81, "HISS": 0.95, "r²SCAN": 0.63}, {"member": "(-2/-3)", "note": "Its own record has further notes.", "HSE06": 0.74, "DD-r²SCAN": 0.69, "HISS": 0.85, "r²SCAN": 0.61}]}, {"quantity": "the classical barrier to capturing an electron, in eV, where the level is in the gap and the curves give one under 2.5", "methods_and_checks": ["DFT, in supercells of 120 to 224 sites, with the screened hybrid HSE06, r²SCAN with 1/ε∞ of exact exchange (DD-r²SCAN), the middle-range hybrid HISS and plain r²SCAN. Each has its own band edges and its own curves, along the line between the two charges' minima. A small v is a vacancy. These missed their lab check: half of 16 in HSE06 were 0.12 to 2.3 eV where the measured activation energy is under 0.09, so a high one doesn't show that the real capture is slow."], "members": [{"member": "(+2/+1)", "note": "Its own record has further notes. HSE06's, DD-r²SCAN's and HISS's rest on an extended curve."}, {"member": "(+1/0)", "note": "Its own record has further notes. HSE06's, DD-r²SCAN's and HISS's rest on an extended curve."}, {"member": "(0/-1)", "note": "Its own record has further notes. HSE06's, DD-r²SCAN's and HISS's rest on an extended curve."}, {"member": "(-1/-2)", "note": "Its own record has further notes. HSE06's, HISS's and r²SCAN's rest on an extended curve."}, {"member": "(-2/-3)", "note": "Its own record has further notes.", "HSE06": 0.01, "DD-r²SCAN": 0.0, "HISS": 0.03, "r²SCAN": 0.01}]}, {"quantity": "the classical barrier to capturing a hole, in eV, where the level is in the gap and the curves give one under 2.5", "methods_and_checks": ["DFT, in supercells of 120 to 224 sites, with the screened hybrid HSE06, r²SCAN with 1/ε∞ of exact exchange (DD-r²SCAN), the middle-range hybrid HISS and plain r²SCAN. Each has its own band edges and its own curves, along the line between the two charges' minima. A small v is a vacancy. These missed their lab check: half of 16 in HSE06 were 0.12 to 2.3 eV where the measured activation energy is under 0.09, so a high one doesn't show that the real capture is slow."], "members": [{"member": "(+2/+1)", "note": "Its own record has further notes. HSE06's, DD-r²SCAN's and HISS's rest on an extended curve.", "HISS": 0.05}, {"member": "(+1/0)", "note": "Its own record has further notes. HSE06's, DD-r²SCAN's and HISS's rest on an extended curve.", "HISS": 0.05}, {"member": "(0/-1)", "note": "Its own record has further notes. HSE06's, DD-r²SCAN's and HISS's rest on an extended curve.", "HISS": 0.05}, {"member": "(-1/-2)", "note": "Its own record has further notes. r²SCAN's rests on an extended curve.", "HSE06": 0.0, "DD-r²SCAN": 0.04, "HISS": 0.01, "r²SCAN": 0.0}, {"member": "(-2/-3)", "note": "Its own record has further notes. HSE06's, DD-r²SCAN's, HISS's and r²SCAN's rest on an extended curve."}]}]}